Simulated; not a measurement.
{"title": "SiCl₄(g) → SiCl₃* + Cl*, at the two atoms of one dimer (bare Si and bare Si) on otherwise Cl-covered Si(001)-2×1", "sort": "dissociative adsorption", "process": "epitaxy on Si from the vapour, or its doping, pretreatment or contamination", "equation": "SiCl₄(g) → SiCl₃* + Cl*", "surface": "Cl-covered Si(001)-2×1: rows of dimers, eight to a cell. Each dangling bond bears Cl, except at the reacting site. The site is the two atoms of one dimer (Si and Si), which are bare. What it costs to uncover a site isn't counted. In the equation, * marks a group on the surface.", "molecules": ["silicon tetrachloride"], "series": [{"series": "dissociative adsorption, as the cover of the other sites changes (reaction: SiCl₄(g) → SiCl₃* + Cl*; crystal: Si; face: (001)-2×1; at the two atoms of one dimer (bare Si and bare Si))", "what_changes": "the cover of the other sites", "here": "Cl"}, {"series": "dissociative adsorption, as the reaction changes (crystal: Si; face: (001)-2×1; cover of the other sites: Cl; at the two atoms of one dimer (bare Si and bare Si))", "what_changes": "the reaction", "here": "SiCl₄(g) → SiCl₃* + Cl*"}, {"series": "dissociative adsorption, as the crystal changes (reaction: SiCl₄(g) → SiCl₃* + Cl*; face: (001)-2×1; cover of the other sites: Cl; site: the two atoms of one dimer)", "what_changes": "the crystal", "here": "Si, at the two atoms of one dimer (bare Si and bare Si)"}], "method": {"slab": "The slab has 7 atomic layers, and was built at the bulk's r²SCAN+rVV10 lattice constants. Its lowest two layers are held, as is the underside's ending of H. The top's reconstruction and cover were chosen, and weren't tested against others. For this record DFT relaxed all but the 64 held atoms of the slab's 158 (Si₁₁₂H₃₂Cl₁₄), in a periodic cell of 15.37 by 15.37 Å at 90° (2.36 nm²) that is 27.5 Å high. Any DFT that went into making the slab beforehand, as for its lattice constants, was done in our DFT code, another plane-wave PAW code.", "dft": "Plane-wave PAW DFT in VASP 6.6.1, with a cutoff of 500 eV, the single k-point (0.25, 0.25), Gaussian smearing of 0.02 eV and a dipole correction. Each gas is one molecule in a box, at the same cutoff. The PAW datasets are VASP's Cl_h, H_GW and Si, whose projectors are applied in real space on slabs. Structures were converged on r²SCAN+rVV10's own forces, to 0.03 eV/Å unless a doubt says otherwise, by our optimiser, in which a learned potential only chooses the next point. Each energy is then a single point from a fresh start, with its total moment held at a whole number. Where a closed shell on a slab had orbitals that polarise easily, or a narrow gap, a start with opposed moments was tried too, and a triplet if that won, if the gap was narrow or, in r²SCAN+rVV10, if one atom had filled and empty levels close together. A molecule with a small gap was tried at other total moments. Other methods began from r²SCAN+rVV10's moments, and on a slab kept an open shell's total. The lowest state is given, and that search can miss a lower one. The values in HSE06-D3(BJ), rev-vdW-DF2 and RPBE are such single points on r²SCAN+rVV10's structures, and not those methods' own minima or saddles. RPBE has no dispersion term, so can put a state that dispersion binds, as it does a large adsorbed molecule, far too high. Short launches in RPBE start each run, seed its spins, and print the charges of r²SCAN+rVV10's orbitals, which they then hold still. Their energies and forces, of which VASP can warn, aren't used.", "search": "Paths were searched with the potential PET-MAD (PET-MAD-S 1.6, learned from r²SCAN without spin), with D3(BJ) added. From 2 choices of reacting atoms it relaxed 97 poses with the bonds half made, tried to climb from 5 of them to saddles, and drove the bonds from 10 other starts, and found 7 paths, repeats included. 2 of the lowest paths were then tried in DFT. The record gives one that runs downhill from the gas if there is one, and otherwise the lowest, preferring those without side reactions. Each saddle has a negative curvature in DFT, and was followed down on both sides. A lower path, or another reaction altogether, may exist. Any barrier between the gas and the path's start wasn't searched for in DFT.", "clusters": "A value “on a cluster” is the slab's in HSE06-D3(BJ), plus the named method's less HSE06-D3(BJ)'s on H12Cl4Si10, which is cut from each structure around the reacting atoms, with H on its 12 cut bonds. A gas is its own cluster. Those runs are PySCF's, all-electron and scalar-relativistic (X2C), with density fitting and no counterpoise correction. The functionals are in x2c-TZVPPall with added diffuse functions, and the VV10 and rVV10 terms are evaluated on densities that were converged without them. Whatever the cluster leaves out, such as most of a molecule's binding by dispersion, stays the hybrid's. As a test of the cut, the change from r²SCAN+rVV10 to HSE06-D3(BJ) in the barrier differs by 0.02 eV between cluster and slab, or 4% of that value. In six other cases, ωB97M-V's values on a cluster lay a mean 0.07 eV (6%) from its values on the whole slab in our DFT code, mostly binding more, and 0.19 eV (25%) for one adsorption.", "zero_point_terms": "They are harmonic, from the vibrations of 11 atoms at and around the reacting bonds, with all the others held. Each is for r²SCAN+rVV10's own states, and needn't suit a method whose value is between others. DFT's are from central differences of 0.03 Å, which soften the turning of an X–H, so that a free H₂'s or HF's reads up to about 200i cm⁻¹. "}, "known_errors": ["This sort of step missed our check against measurements. Against 3 measured activation energies of hydrides' and HCl's sticking on Si(001) and Ge(001), with zero-point terms added and the lowest of our mechanisms for each, r²SCAN+rVV10 was off by 0.33 eV on average (98% of their mean size), and too low in each. On the same structures the error was 0.26 eV (77%) in HSE06-D3(BJ), 0.21 eV (62%) in rev-vdW-DF2, 0.19 eV (57%) in RPBE. An apparent activation energy of sticking is only a rough measure of the saddle's energy from the gas. These checks, and any counts of repeated searches, are from calculations in our DFT code, another code. On our DFT code's structures for 81 cases, VASP's barriers and energies differed from that code's by a mean 0.016 eV in r²SCAN+rVV10 (1.4% of their mean size), by 0.009 eV or less in HSE06-D3(BJ) and RPBE (under 1%), and by 0.031 eV in rev-vdW-DF2 (3%). In the 38 quickest of 64 cases that were repeated whole, r²SCAN+rVV10's values differed by a median 0.013 eV (1%). But three of those searches ended with another path or site, and had values up to fourfold, or 1.5 eV, apart.", "In 94 random steps of this kind, a second search with two to four times the tries found a path more than 0.1 eV lower, or one with no barrier, in 6, where barriers averaged 1.0 eV. Six slower ones hadn't ended, and neither search can find a mechanism that wasn't among its routes.", "In our DFT code, a finer k-mesh moved barriers and reaction energies by under 0.01 eV on average (under 1%), and by 0.17 eV at most.", "Energies are electronic ones, extrapolated to no smearing, with no zero-point, thermal or entropy terms and no spin–orbit coupling. They hold for this slab and coverage, and the slab's size wasn't varied for this case."], "reacting_bonds": {"site_and_mechanism": "SiCl₃ goes to a surface Si atom and Cl to the other", "bonds_to_form": ["Si159–Si11", "Cl160–Si12"], "bonds_to_break": ["Si159–Cl160"]}, "outcome": "One saddle was found on the path.", "values": [{"quantity": "barrier", "definition": "The energy of the saddle less that of the path's start.", "eV": {"r²SCAN+rVV10": 0.58, "HSE06-D3(BJ)": 0.53, "rev-vdW-DF2": 0.53, "RPBE": 0.7, "ωB97M-V on a cluster": 0.71}, "agreement": "The slab's 3 methods with dispersion span 0.05 eV, or 9% of r²SCAN+rVV10's value.", "zero_point_term_to_add_eV": {"r²SCAN+rVV10": 0.0}}, {"quantity": "saddle's energy from the gas", "definition": "The energy of the saddle less that of the reactants apart. It's negative where the saddle lies below the gas's level.", "eV": {"r²SCAN+rVV10": 0.09, "HSE06-D3(BJ)": -0.11, "rev-vdW-DF2": -0.01, "RPBE": 1.11, "ωB97M-V on a cluster": 0.08}, "agreement": "The slab's 3 methods with dispersion disagree on the sign, and span 0.20 eV. RPBE, without dispersion, has the same sign as r²SCAN+rVV10.", "zero_point_term_to_add_eV": {"r²SCAN+rVV10": 0.01}}, {"quantity": "reverse barrier", "definition": "The energy of the saddle less that of the path's end.", "eV": {"r²SCAN+rVV10": 2.2, "HSE06-D3(BJ)": 2.19, "rev-vdW-DF2": 1.97, "RPBE": 1.72, "ωB97M-V on a cluster": 2.27}, "agreement": "The slab's 3 methods with dispersion span 0.23 eV, or 10% of r²SCAN+rVV10's value.", "zero_point_term_to_add_eV": {"r²SCAN+rVV10": -0.03}}, {"quantity": "largest rise", "definition": "Each method's own largest rise from one state to a later one, between the reactants and the products, among the states that it calculated. In r²SCAN+rVV10 it's from the path's start to the saddle.", "eV": {"r²SCAN+rVV10": 0.58, "HSE06-D3(BJ)": 0.53, "rev-vdW-DF2": 0.53, "RPBE": 1.11, "ωB97M-V on a cluster": 0.71}, "agreement": "The slab's 3 methods with dispersion span 0.05 eV, or 9% of r²SCAN+rVV10's value.", "zero_point_term_to_add_eV": {"r²SCAN+rVV10": 0.0}}, {"quantity": "adsorption energy", "definition": "The energy of the path's start less that of the reactants apart. It's negative where the gas binds, before it reacts. Only places near the reacting sites were searched.", "eV": {"r²SCAN+rVV10": -0.49, "HSE06-D3(BJ)": -0.64, "rev-vdW-DF2": -0.54, "RPBE": 0.4, "ωB97M-V on a cluster": -0.63}, "agreement": "The slab's 3 methods with dispersion agree on the sign, and span 0.15 eV, or 31% of r²SCAN+rVV10's value. RPBE, without dispersion, has the opposite sign to r²SCAN+rVV10.", "zero_point_term_to_add_eV": {"r²SCAN+rVV10": 0.01}}, {"quantity": "reaction energy", "definition": "The energy of the path's end less that of the reactants apart. It's negative where the step releases energy. The product is the minimum in which this path ends, and may not be the lowest.", "eV": {"r²SCAN+rVV10": -2.11, "HSE06-D3(BJ)": -2.3, "rev-vdW-DF2": -1.98, "RPBE": -0.62, "ωB97M-V on a cluster": -2.19}, "agreement": "The slab's 3 methods with dispersion agree on the sign, and span 0.32 eV, or 15% of r²SCAN+rVV10's value. RPBE, without dispersion, has the same sign as r²SCAN+rVV10.", "zero_point_term_to_add_eV": {"r²SCAN+rVV10": 0.04}}], "rate_constants": {"about": "log₁₀ of rates in s⁻¹ over one saddle at one site, by harmonic transition-state theory. Each takes its method's energies, and r²SCAN+rVV10's quantum vibrations of the atoms that the zero-point terms cover, with those under 50 cm⁻¹ raised to that. The spread is that of the methods with dispersion. It isn't the whole error, since tunnelling, other paths, anharmonic motion and the other atoms' entropy are left out. None is given where a barrier is too low for the theory, or from a molecule that the method binds by under 3kT. They haven't been checked against measurements, and aren't rates of growth or etching.", "tables": [{"of": "From the gas over the saddle. It's for a free site and an ideal gas at 1 Torr, and holds while adsorbed molecules mostly desorb again. None is given where they would mostly fill the site.", "rates": [{"celsius": 400, "log10_per_second": {"r²SCAN+rVV10": 0.1, "HSE06-D3(BJ)": 1.5, "rev-vdW-DF2": 0.8, "RPBE": -7.6, "ωB97M-V on a cluster": 0.1}, "spread_in_decades": 1.4}, {"celsius": 600, "log10_per_second": {"r²SCAN+rVV10": 0.4, "HSE06-D3(BJ)": 1.6, "rev-vdW-DF2": 1.0, "RPBE": -5.5, "ωB97M-V on a cluster": 0.4}, "spread_in_decades": 1.2}, {"celsius": 800, "log10_per_second": {"r²SCAN+rVV10": 0.7, "HSE06-D3(BJ)": 1.6, "rev-vdW-DF2": 1.1, "RPBE": -4.1, "ωB97M-V on a cluster": 0.7}, "spread_in_decades": 0.9}, {"celsius": 1000, "log10_per_second": {"r²SCAN+rVV10": 0.9, "HSE06-D3(BJ)": 1.7, "rev-vdW-DF2": 1.3, "RPBE": -3.1, "ωB97M-V on a cluster": 0.9}, "spread_in_decades": 0.8}]}, {"of": "From the path's start over the saddle. The molecule can desorb instead, so this doesn't rank gases by how readily they react.", "rates": [{"celsius": 400, "log10_per_second": {"r²SCAN+rVV10": 7.7, "HSE06-D3(BJ)": 8.1, "rev-vdW-DF2": 8.1, "RPBE": null, "ωB97M-V on a cluster": 6.7}, "spread_in_decades": 1.4}, {"celsius": 600, "log10_per_second": {"r²SCAN+rVV10": 8.7, "HSE06-D3(BJ)": 9.0, "rev-vdW-DF2": 9.0, "RPBE": null, "ωB97M-V on a cluster": 7.9}, "spread_in_decades": 1.1}, {"celsius": 800, "log10_per_second": {"r²SCAN+rVV10": 9.3, "HSE06-D3(BJ)": 9.6, "rev-vdW-DF2": 9.6, "RPBE": null, "ωB97M-V on a cluster": 8.7}, "spread_in_decades": 0.9}, {"celsius": 1000, "log10_per_second": {"r²SCAN+rVV10": 9.8, "HSE06-D3(BJ)": 9.9, "rev-vdW-DF2": 9.9, "RPBE": null, "ωB97M-V on a cluster": 9.2}, "spread_in_decades": 0.7}]}, {"of": "Backwards from the path's end over the saddle.", "rates": [{"celsius": 400, "log10_per_second": {"r²SCAN+rVV10": -3.5, "HSE06-D3(BJ)": -3.4, "rev-vdW-DF2": -1.8, "RPBE": 0.1, "ωB97M-V on a cluster": -4.0}, "spread_in_decades": 2.2}, {"celsius": 600, "log10_per_second": {"r²SCAN+rVV10": 0.3, "HSE06-D3(BJ)": 0.4, "rev-vdW-DF2": 1.6, "RPBE": 3.0, "ωB97M-V on a cluster": -0.1}, "spread_in_decades": 1.7}, {"celsius": 800, "log10_per_second": {"r²SCAN+rVV10": 2.7, "HSE06-D3(BJ)": 2.7, "rev-vdW-DF2": 3.7, "RPBE": 4.9, "ωB97M-V on a cluster": 2.3}, "spread_in_decades": 1.4}, {"celsius": 1000, "log10_per_second": {"r²SCAN+rVV10": 4.3, "HSE06-D3(BJ)": 4.3, "rev-vdW-DF2": 5.2, "RPBE": 6.2, "ωB97M-V on a cluster": 4.0}, "spread_in_decades": 1.2}]}]}, "notes": ["HSE06-D3(BJ)'s exact exchange is on VASP's coarser grid (PRECFOCK = Fast). "], "states": {"about": "All of these are r²SCAN+rVV10's, unless a key names another method. An atom's number is its place in the cell, and a bonded neighbour is any atom within about 1.3 times the sum of the covalent radii, which at a saddle can be a mere contact. Energies count from the surface before the step, with any arriving gas far away. An imaginary wavenumber is from DFT's curvature along a direction that the optimiser's model gave, so its size is roughly a lower limit. A slab's gap and edges are those of the whole thin slab at its k-points, surface states and underside included, so they aren't the material's own. Those points omit Γ, so they can overstate even the slab's gap, and serve only to compare states. Where a molecule has no bound empty level, its LUMO is a state of its box. The dipole is the whole cell's, and is positive where its positive end is on top. Bader's charges are left out where their basins were doubtful, and on a slab with covalent bonds between like atoms, where their signs can mislead. Hirshfeld's are on another scale, and are usually several times smaller. ", "in_order": [{"state": "the surface before the step", "is": "a minimum", "bonded_neighbours_Å": {"Si11": "Si12 2.30, Si27 2.38, Si23 2.38", "Si12": "Si11 2.30, Si28 2.33, Si24 2.33"}, "hirshfeld_charges_e": {"Si11": -0.05, "Si12": 0.1}, "gap_eV": {"r²SCAN+rVV10": 1.16, "HSE06-D3(BJ)": 1.56}, "band_edges_from_the_vacuum_eV": {"r²SCAN+rVV10": {"highest_filled": -6.06, "lowest_empty": -4.9}, "HSE06-D3(BJ)": {"highest_filled": -6.31, "lowest_empty": -4.75}}, "dipole_e_Å": -1.1}, {"state": "the arriving gas", "is": "a molecule of SiCl₄", "lengths_Å": {"Si159–Cl160": 2.02}, "bonded_neighbours_Å": {"Si159": "Cl160 2.02, Cl161 2.02, Cl162 2.02, Cl163 2.02", "Cl160": "Si159 2.02"}, "hirshfeld_charges_e": {"Si159": 0.34, "Cl160": -0.09}, "homo_lumo_gap_eV": {"r²SCAN+rVV10": 7.12, "HSE06-D3(BJ)": 7.91}}, {"state": "the path's start", "is": "a minimum", "energy_eV": -0.49, "lengths_Å": {"Si159–Si11": 4.28, "Cl160–Si12": 2.7, "Si159–Cl160": 2.08}, "bonded_neighbours_Å": {"Si11": "Si12 2.35, Si27 2.39, Si23 2.39", "Si12": "Si28 2.35, Si24 2.35, Si11 2.35, Cl160 2.70", "Si159": "Cl163 2.00, Cl162 2.00, Cl161 2.01, Cl160 2.08", "Cl160": "Si159 2.08, Si12 2.70"}, "hirshfeld_charges_e": {"Si11": -0.09, "Si12": 0.09, "Si159": 0.35, "Cl160": 0.0}, "gap_eV": {"r²SCAN+rVV10": 1.39, "HSE06-D3(BJ)": 1.79}, "dipole_e_Å": -0.73}, {"state": "the saddle", "is": "a saddle", "energy_eV": 0.09, "lengths_Å": {"Si159–Si11": 3.18, "Cl160–Si12": 2.24, "Si159–Cl160": 2.28}, "angles_deg": {"Cl160–Si159–Si11": 76, "Si159–Cl160–Si12": 107}, "bonded_neighbours_Å": {"Si11": "Si12 2.36, Si23 2.40, Si27 2.40", "Si12": "Cl160 2.24, Si28 2.34, Si24 2.34, Si11 2.36", "Si159": "Cl163 2.01, Cl162 2.02, Cl161 2.05, Cl160 2.28", "Cl160": "Si12 2.24, Si159 2.28"}, "hirshfeld_charges_e": {"Si11": -0.07, "Si12": 0.07, "Si159": 0.33, "Cl160": 0.05}, "gap_eV": {"r²SCAN+rVV10": 1.64, "HSE06-D3(BJ)": 2.04}, "dipole_e_Å": -0.94}, {"state": "the path's end", "is": "a minimum", "energy_eV": -2.11, "lengths_Å": {"Si159–Si11": 2.37, "Cl160–Si12": 2.06, "Si159–Cl160": 3.75}, "bonded_neighbours_Å": {"Si11": "Si159 2.37, Si27 2.39, Si23 2.39, Si12 2.43", "Si12": "Cl160 2.06, Si24 2.34, Si28 2.34, Si11 2.43", "Si159": "Cl162 2.02, Cl163 2.03, Cl161 2.04, Si11 2.37", "Cl160": "Si12 2.06"}, "hirshfeld_charges_e": {"Si11": 0.0, "Si12": 0.09, "Si159": 0.25, "Cl160": -0.09}, "gap_eV": {"r²SCAN+rVV10": 1.84, "HSE06-D3(BJ)": 2.28}, "dipole_e_Å": -1.15}]}, "structures": {"about": "Positions in Å of the reacting groups and the atoms that hold them, with the vacuum along +z. The slab is periodic in its plane, so two bonded atoms may be printed a cell apart. The minima and saddles are r²SCAN+rVV10's.", "the path's start": "Si11 8.20 7.69 15.29; Si12 10.48 7.69 14.68; Si23 7.80 5.85 13.81; Si24 11.42 5.75 13.75; Si27 7.80 9.53 13.81; Si28 11.42 9.63 13.76; Si159 10.70 7.69 18.76; Cl160 11.84 7.70 17.01; Cl161 12.06 7.69 20.25; Cl162 9.56 9.34 18.80; Cl163 9.57 6.04 18.79", "the saddle": "Si11 8.36 7.68 15.27; Si12 10.67 7.69 14.78; Si23 7.80 5.83 13.85; Si24 11.44 5.73 13.77; Si27 7.79 9.53 13.85; Si28 11.43 9.65 13.74; Si159 9.53 7.75 18.23; Cl160 11.38 7.84 16.90; Cl161 10.76 8.19 19.82; Cl162 8.03 9.08 18.52; Cl163 9.03 5.82 18.43", "the path's end": "Si11 8.50 7.69 15.11; Si12 10.93 7.68 14.91; Si23 7.80 5.79 13.84; Si24 11.43 5.73 13.73; Si27 7.81 9.59 13.84; Si28 11.44 9.64 13.74; Si159 8.36 7.74 17.47; Cl160 12.02 7.66 16.66; Cl161 9.42 9.35 18.13; Cl162 6.51 7.84 18.29; Cl163 9.30 6.09 18.21"}, "run_times": ["relaxations with the learned potential PET-MAD and D3(BJ) (158 atoms): 81 s on 8 vCPUs (AMD EPYC).", "search for the step's paths with the learned potential PET-MAD and D3(BJ) (163 atoms): 2,964 s on 16 vCPUs (AMD EPYC).", "single points of a molecule or a capped cluster in HSE06-D3(BJ), ωB97M-V, r²SCAN+rVV10, in a triple-zeta basis, in PySCF, 2 runs (5 to 21 atoms): 36 to 284 s each on 8 vCPUs (AMD EPYC, Intel Xeon).", "single points of a molecule or a capped cluster in HSE06-D3(BJ), ωB97M-V, r²SCAN+rVV10, in a triple-zeta basis, in PySCF, 3 runs (26 atoms): 378 to 391 s each on 16 vCPUs (AMD EPYC)."]}